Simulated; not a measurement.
{"reaction": "InH3 → InH2 + H", "what": "Loss of H from indium trihydride as a radical, in the gas", "about": "Each species is calculated as one uncharged molecule in vacuum, in its lowest form found, whatever its form in a real solid, liquid or vapour. Molecules are chosen to fill series, and some have never been made.", "series": ["Loss of H from MH3 as a radical, in the gas", "Loss of X from InH2X as a radical, in the gas", "Loss of X from InX3 as a radical, in the gas", "Loss of H from InH2Z as a radical, in the gas", "Loss of H from InHZ2 as a radical, in the gas", "Loss of H from InHₙMe₃₋ₙ as a radical, in the gas", "Loss of H from InHₙF₃₋ₙ as a radical, in the gas", "Loss of H from InHₙI₃₋ₙ as a radical, in the gas", "Loss of H from InHₙ(NMe2)₃₋ₙ as a radical, in the gas", "Loss of H from InHₙCl₃₋ₙ as a radical, in the gas", "Loss of H from InHₙEt₃₋ₙ as a radical, in the gas", "Loss of H from InHₙBr₃₋ₙ as a radical, in the gas", "Loss of H from InHₙ as a radical, in the gas"], "method": {"program": "The DFT code, in Gaussian basis sets, with all electrons and scalar relativity (X2C).", "structures": "Shapes, conformers and spins were searched with the learned potential OrbMol-v2. The lowest few of each spin were then relaxed in PBE0-D3(BJ), which also gave the harmonic vibrations. That used x2c-TZVPPall on C and H, and the energies' basis on other atoms.", "energies": "Single points on those structures, each with a search for lower electronic states, in x2c-TZVPPall (quadruple zeta from K on) with added diffuse functions, and with no counterpoise correction. Open shells are unrestricted, and so is a singlet where that lowers it. Each species has the spin that is lowest in ωB97M-V, which is the main method. ωB97M(2) is a double hybrid.", "CCSD(T)": "On restricted Hartree–Fock orbitals, in x2c-TZVPPall, plus MP2's change on going to x2c-QZVPPall with added diffuse functions. Hf to Hg instead have cc-pwCVTZ-PP and cc-pwCVQZ-PP, with core potentials. The valence is correlated, with any shells just under it, and the rest is frozen. It isn't extrapolated to a complete basis.", "thermal_terms": "An ideal gas at 1 bar, of rigid rotors with PBE0-D3(BJ)'s unscaled harmonic vibrations. The entropy of modes under about 100 cm⁻¹ is damped by Grimme's formula. Only one conformer counts, so entropies and free energies of floppy molecules are rough. All the methods share these terms, and the spin–orbit shift.", "charges_and_bond_orders": "Intrinsic charges and spin populations come from the DFT code's own form of intrinsic atomic orbitals, and bond orders are Wiberg–Mayer indices in similar orbitals.", "spin_orbit_coupling": "Its shift is that of self-consistent two-component PBE0, in a triple-zeta basis with spin–orbit core potentials on heavy atoms. A light degenerate radical has its first-order lowering instead, and a free F, Cl or Br atom has its hydride's shift plus that lowering (an atom's from the DFT code's built-in PBE atom)."}, "check_against_measurements": "This reaction counts as unchecked, as the check had too few cases like it. On 36 measured main-group bond enthalpies (nearly all to H, halogens or alkyls, and none of them to Ga or In), ωB97M-V is off by a mean of 10 kJ/mol (3.1%), and passes the marks that were set beforehand.", "check_of_the_search": "Of 139 random reactions that were searched again, with 2.5 times the effort and other random starts, 0 of 263 species and 2 of 32 saddles came out over 4 kJ/mol lower. The largest fall in a barrier was 41 kJ/mol (13%). The reaction enthalpies moved by a mean of 0.1 kJ/mol (0.04%). That leaves out 1 whose repeat hadn't ended.", "products_less_reactants": {"enthalpy_at_298_K_kJ_per_mol": {"ωB97M-V": 303.3, "PBE0-D3(BJ)": 288.2, "r²SCAN-D4": 289.4, "ωB97M(2)": 301.5, "CCSD(T)": 301.3}, "agreement": "The 5 values agree on its sign. They span 15 kJ/mol, or 5% of ωB97M-V's.", "its_parts_kJ_per_mol": {"ωB97M-V electronic energy": 318.1, "spin–orbit shift": -0.1, "PBE0-D3(BJ) zero-point energy": -20.1, "heating to 298 K": 5.4}, "PBE0-D3(BJ)_entropy_at_298_K_J_per_mol_K": 120, "ωB97M-V_Gibbs_energy_at_1_bar_kJ_per_mol": {"298 K": 268, "500 K": 243, "700 K": 217}, "D3(BJ)_dispersion's_part_of_PBE0's_value_kJ_per_mol": 0.8}, "the_broken_bond_in_PBE0-D3(BJ)": {"ligand": "H", "distances_Å": {"In–H": 1.725}, "bond_order": 0.94, "relaxed_force_constant_N_per_m": 189, "ligand's_intrinsic_charge_e": -0.18, "ligand's_Bader_charge_e": -0.37, "electronic_energy_to_part_the_unrelaxed_fragments_kJ_per_mol": 303, "their_relaxation_afterwards_kJ_per_mol": {"the rest": -1, "the ligand": 0}}, "ceilings_on_the_rate": {"method": "A rough ceiling, as no path was searched: the equilibrium constant, times the rate at which the two products would rejoin if every collision of hard spheres 5 Å across did so, and at most kT/h. A barrier to rejoining, a change of spin or the need to line up makes the real rate lower, perhaps by powers of ten. It's the forward rate alone, in the high-pressure limit, so a small molecule at a reactor's pressure can be far slower, and a surface far faster. The rates aren't checked against measurements, and an error of 10 kJ/mol changes one 8-fold at 300 °C. The methods share their entropies, whose error can be tenfold too, and isn't in the spread.", "200 °C": {"log10_of_the_rate_per_s": {"ωB97M-V": -16.6, "PBE0-D3(BJ)": -14.9, "r²SCAN-D4": -15.1, "ωB97M(2)": -16.4, "CCSD(T)": -16.4}, "spread_across_methods_in_powers_of_ten": 1.7, "in_ωB97M-V": {"set_by": "the products' parting", "ΔH_kJ_per_mol": 305, "log10_of_the_prefactor_of_exp(−ΔH/RT)_per_s": 17.1}}, "300 °C": {"log10_of_the_rate_per_s": {"ωB97M-V": -10.7, "PBE0-D3(BJ)": -9.4, "r²SCAN-D4": -9.5, "ωB97M(2)": -10.6, "CCSD(T)": -10.6}, "spread_across_methods_in_powers_of_ten": 1.4, "in_ωB97M-V": {"set_by": "the products' parting", "ΔH_kJ_per_mol": 306, "log10_of_the_prefactor_of_exp(−ΔH/RT)_per_s": 17.1}}, "400 °C": {"log10_of_the_rate_per_s": {"ωB97M-V": -6.6, "PBE0-D3(BJ)": -5.5, "r²SCAN-D4": -5.6, "ωB97M(2)": -6.5, "CCSD(T)": -6.5}, "spread_across_methods_in_powers_of_ten": 1.2, "in_ωB97M-V": {"set_by": "the products' parting", "ΔH_kJ_per_mol": 306, "log10_of_the_prefactor_of_exp(−ΔH/RT)_per_s": 17.1}}}, "species": [{"species": "InH3", "name": "indium trihydride", "formula": "H3In", "spin": "singlet", "starts_relaxed": {"by the learned potential": 16, "by DFT, until clearly higher": 3}, "in_PBE0-D3(BJ)": {"bonds_to_the_centre": [{"ligand": "H", "count": 3, "distances_Å": {"In–H": 1.725}, "bond_order": 0.94, "relaxed_force_constant_N_per_m": 189, "ligand's_intrinsic_charge_e": -0.18}], "angles_degrees": {"H–In–H": [120]}, "centre's_charge_e": {"intrinsic": 0.55, "Bader": 1.1}, "dipole_moment_D": 0.0, "highest_filled_level_eV": -8.17, "orbital_gap_eV": 6.27, "zero_point_energy_kJ_per_mol": 43.5, "entropy_at_298_K_J_per_mol_K": 229, "strongest_harmonic_infrared_bands_[cm⁻¹,km/mol]": [[603, 333], [622, 185], [1812, 604]], "atoms_Å": "In 0.000 0.000 0.000; H -1.164 -0.651 -1.095; H 1.631 -0.562 -0.040; H -0.467 1.212 1.135"}}, {"species": "InH2", "name": "indium dihydride", "formula": "H2In", "spin": "doublet", "⟨S²⟩_in_ωB97M-V": 0.753, "starts_relaxed": {"by the learned potential": 8, "by DFT, until clearly higher": 3}, "in_PBE0-D3(BJ)": {"bonds_to_the_centre": [{"ligand": "H", "count": 2, "distances_Å": {"In–H": 1.758}, "bond_order": 0.94, "relaxed_force_constant_N_per_m": 160, "ligand's_intrinsic_charge_e": -0.17}], "angles_degrees": {"H–In–H": [121]}, "centre's_charge_e": {"intrinsic": 0.35, "Bader": 0.72}, "centre's_intrinsic_spin_population": 0.8, "dipole_moment_D": 0.42, "highest_filled_level_eV": -5.42, "orbital_gap_eV": 2.86, "zero_point_energy_kJ_per_mol": 23.4, "entropy_at_298_K_J_per_mol_K": 234, "strongest_harmonic_infrared_bands_[cm⁻¹,km/mol]": [[605, 144], [1625, 130], [1686, 473]], "atoms_Å": "In 0.000 0.000 0.000; H 0.752 0.451 -1.524; H 0.871 -0.969 1.181"}}, {"species": "H", "name": "hydrogen atom", "formula": "H", "smiles": "[H]", "spin": "doublet", "⟨S²⟩_in_ωB97M-V": 0.75}], "run_times": ["search over shapes, conformers and spins, with the learned potential OrbMol-v2, 2 runs (3 to 4 atoms): 9 to 14 s each on 4 vCPUs (AMD EPYC).", "PBE0-D3(BJ) relaxations and vibrations, in the DFT code, 3 runs (1 to 4 atoms): 4 to 63 s each on 4 vCPUs (AMD EPYC, Intel Xeon).", "single points in four functionals, with PBE0's charges and bond orders, in the DFT code, 3 runs (1 to 4 atoms): 7 to 23 s each on 4 vCPUs (AMD EPYC, Intel Xeon).", "PBE0 single points without and with spin–orbit coupling, in the DFT code, 3 runs (1 to 4 atoms): 3 to 9 s each on 4 vCPUs (AMD EPYC).", "CCSD(T) in a triple-zeta basis, and MP2 in a quadruple-zeta one, in the DFT code, 3 runs (1 to 4 atoms): 2 to 17 s each on 4 vCPUs (AMD EPYC).", "PBE0-D3(BJ) single points of the two unrelaxed fragments, in the DFT code (3 atoms): 7 s on 4 vCPUs (AMD EPYC)."]}